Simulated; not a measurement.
{"formula": "Sc3Ru2PdSn3", "space_group": "P-62m", "property": "orbital make-up of the electronic states", "method": {"name": "r²SCAN, with Löwdin's projections of the states", "program": "our DFT code", "known_error": "In our tests on 61 crystals, our DFT code and VASP agreed within 0.05 eV on a centre and 1 point on a share nine times in ten, but another choice of orbitals often changes a share by 10 to 60% of itself, and typically moves a centre by 0.1 eV, or by 0.3 for an early metal's d and 0.7 for a metal's p."}, "notes": ["Our DFT code projects the states on free atoms' orbitals, made orthogonal by Löwdin's method, and our own script averages over energy, so counts and shares are approximate.", "A shell's centre is the mean energy of the middle 80% of its filled states, over all its element's atoms, and its marks are the means around their 10% and 90% points. Its count includes its share of the bonds, so a formally empty shell has one too.", "Energies are from the Fermi level, and states are counted down to −12 eV, or −17 for Sc 3d, Sn 5s and Sn 5p. A shell may have gaps between its marks, so its centre is a mean and needn't be a level. Weight in a distant band can pull a mark far out, and the centre too.", "Densities of states are of both spins, and are converged to about 5%, except beside narrow peaks and in dips. Those at the Fermi level are averaged over about 0.1 eV, so beside a steep edge they take in its tail.", "The rest of the states lies in shells that aren't named, such as most elements' outer s, or in no orbital, as between the atoms. Most metals' empty p shells aren't projected on, so their neighbours' counts and shares take in part of that weight.", "The d shell of Sc is wide enough to take in part of the neighbours' states, so its weight in the filled states and at the Fermi level can be too high.", "These states are calculated without spin–orbit coupling, which would split Sn 5p."], "values": {"filled_shells": {"Sc 3d": {"electrons_per_atom": 1.8, "centre_eV": -1.88, "lower_mark_eV": -5.2, "upper_mark_eV": -0.3}, "Ru 4d": {"electrons_per_atom": 7.6, "centre_eV": -1.77, "lower_mark_eV": -3.3, "upper_mark_eV": -0.7}, "Pd 4d": {"electrons_per_atom": 9.3, "centre_eV": -3.85, "lower_mark_eV": -5.2, "upper_mark_eV": -2.3}, "Sn 5s": {"electrons_per_atom": 1.4, "centre_eV": -7.92, "lower_mark_eV": -9.5, "upper_mark_eV": -3.3}, "Sn 5p": {"electrons_per_atom": 2.9, "centre_eV": -3.07, "lower_mark_eV": -5.6, "upper_mark_eV": -0.6}}, "states_at_the_fermi_level_per_eV_per_atom": 0.73, "mean_states_per_eV_per_atom_in_ranges_from_the_fermi_level": {"−1.5 to 0 eV": 0.94, "−0.3 to 0 eV": 0.73, "0 to 0.3 eV": 0.58, "0 to 1.5 eV": 0.4}, "shares_at_the_fermi_level_percent": {"Sc 3d": 34, "Ru 4d": 30, "Sn 5p": 22, "Pd 4d": 3, "Sn 5s": 1, "the rest": 10}, "states_at_the_fermi_level_per_eV_per_atom_of_its_element": {"Sc 3d": 0.75, "Ru 4d": 0.98, "Pd 4d": 0.17, "Sn 5s": 0.019, "Sn 5p": 0.48}}, "structure": {"cell": {"a": 7.574, "c": 3.41}, "sites": [["Sc", "3f", 0.3928, 0, 0], ["Ru", "2d", "1/3", "2/3", 0.5], ["Pd", "1a", 0, 0, 0], ["Sn", "3g", 0.7178, 0, 0.5]], "relaxed_in": "r²SCAN", "starting_structure": "a calculated one from the Alexandria database"}, "ground_state": {"method": "r²SCAN", "program": "our DFT code", "energy_above_hull_meV_per_atom": 75, "magnetic_order": "none"}, "notes_on_the_results": {"notes": ["Within 1.5 eV of the Fermi level the density of states, per eV and atom and averaged over about 0.1 eV, is highest (1.80) at −1.40 eV. It stays above half of that from −1.73 to −0.88 eV, which reaches beyond those 1.5 eV. Within 1.5 eV of the Fermi level it is lowest (0.16) at +0.65 eV."]}, "run_times": {"this_property": ["Our DFT code, r²SCAN single point with density of states (9 atoms, 360 k-points, 1,900-point k-mesh for the density of states): 25 s on 16 vCPUs (AMD EPYC)."]}}